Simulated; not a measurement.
{"step": "CH2C(O)CHN(CH2)CH2O* → CH2N(CH2)CHC(CH2)O* + O*", "face": "Cu(111)", "about": "Part of a network of reactions for the thermal atomic layer deposition of Cu on itself. The slab was cut from the crystal at rev-vdW-DF2's lattice (a = 3.608 Å), and is 6.2 Å thick, with its lowest 50% of atoms held. In rev-vdW-DF2's tests of this slab with Cl, CO and an adatom, a finer k-mesh than the energies' moved an energy of adsorption by up to 0.02 eV (1.4%), a wider cell (where the site was the same) by 0.03 eV (2.2%), and more held layers by 0.04 eV (3.0%), where the percentages are of those energies' mean size.", "method": "Plane-wave PAW DFT in our DFT code. rev-vdW-DF2 made the structures and vibrations, from starts that learned potentials proposed, and r²SCAN+rVV10, optB88-vdW and RPBE are single points on those structures. optB88-vdW is close kin to rev-vdW-DF2, so their agreement shows little, and RPBE has no dispersion, so it binds large fragments too weakly. A star marks what is adsorbed. Each fragment is alone in its cell on a clean face, where a film that grows is crowded and rough. Energies are electronic, with no zero-point energy unless they say so. The slab is Cu64, with its lowest 32 atoms held, in a cell of 0.90 nm² by 22.5 Å, with a dipole correction. Its k-mesh is 2×2 shifted for structures and 4×4 shifted for energies, which are extrapolated from a Gaussian smearing of 0.2 eV. Each energy had a search for lower electronic states. rev-vdW-DF2's also tested for a magnet, and the other methods have spin only where it found one. Wavenumbers are with the slab held still, so by the reduced mass the stretch of a bond to one of its atoms is too low, by up to about half where that atom is much the lighter. Reactants and products are each at their lowest found, and apart, from runs that aren't among those timed here. Atoms count as bonded within 1.22 times the sum of their covalent radii plus 0.1 Å, and hollows of different stacking aren't told apart.", "search": "The learned potential PET-MAD began 18 scans and 40 guesses with the bonds half made, and refined the lowest, which it also tried at 24 other places. Another learned potential climbed from 32 copies of the lowest tops. DFT tried 2 of the lowest paths, and a lower one may exist. Moves between sites and conformers are taken to be faster than the step. One calculator jumped between all these structures, which is the likely cause of any warning on its trajectory's energy.", "known_errors": ["Against 15 barriers of small molecules on Ru, Rh, Ir and NiAl, derived from measurements (three are those of functionals that match molecular beams, one of them RPBE), the mean absolute error was 0.41 eV (46% of the mean size) in rev-vdW-DF2, 0.50 (55%) in r²SCAN+rVV10, 0.35 (39%) in optB88-vdW and 0.16 (18%) in RPBE. On average rev-vdW-DF2 put the 7 from the gas 0.56 eV (77%) too low, the 5 splittings on the surface 0.29 eV (31%) too low and the 3 recombinations 0.28 eV (22%) too high. In rev-vdW-DF2, 29 differences between them of over 0.2 eV (0.87 on average) were 58% off, and 86% had the right sign. So rev-vdW-DF2 missed our pass mark (0.2 eV and 25%, with differences under 50% off and 85% right in sign). RPBE met it. Trends between faces are barely tested. No measured case had a halogen, a precursor or a large ligand, or was on Mo or a silicide.", "A random 162 steps were searched again on PET-MAD alone, about three times as hard and from another seed. In rev-vdW-DF2 its top was over 0.1 eV lower (about 14% of a typical barrier) in 24, and that much higher in 11. Only 10 of the lower ones were converged saddles that lead to the products, and those were at most 0.5 eV lower.", "As a test of the program alone, VASP made r²SCAN+rVV10 single points on the same structures for 1099 steps of smaller fragments without spin. Its barriers differed from our DFT code's by a mean 0.004 eV (0.6% of their mean size), and by at most 0.03."], "outcome": "The top is a saddle that was converged on DFT's forces, with a negative curvature along its mode. DFT relaxations from its two sides gave the structures before and after it. Those could stop at 0.05 eV/Å, so either may be a shelf and no true minimum.", "top_above_the_reactants_eV": {"rev-vdW-DF2": 0.64, "r²SCAN+rVV10": 0.67, "optB88-vdW": 0.62, "RPBE": 0.65, "range": "0.05 eV, 8% of their mean size (0.05 eV without RPBE)"}, "reaction_energy_eV": {"rev-vdW-DF2": 0.51, "r²SCAN+rVV10": 0.41, "optB88-vdW": 0.51, "RPBE": 0.57, "range": "0.16 eV, 32% of their mean size (0.10 eV without RPBE)", "signs": "agree"}, "rates": {"about": "By transition-state theory, at kT/h over the highest in free energy of the top and the two sides, with no tunnelling, diffusion or count of equivalent paths. Where two fragments meet, a constant is per site, and is to be multiplied by both coverages. The adsorbate's atoms vibrate harmonically on a rigid slab, with imaginary modes and those under 50 cm⁻¹ raised to that, which understates the entropy of what is loosely bound.", "°C": [200, 300, 400], "forward": {"rev-vdW-DF2_zero_point_change_to_the_top_eV": -0.04, "rev-vdW-DF2_prefactor_over_the_top_at_300_°C_per_s": "3.2e+12", "log10_rate_constant_per_s": {"rev-vdW-DF2": [6.1, 7.2, 8.1], "r²SCAN+rVV10": [5.8, 7.0, 7.8], "optB88-vdW": [6.4, 7.5, 8.3], "RPBE": [6.0, 7.2, 8.0], "range": [0.6, 0.5, 0.5], "range_without_RPBE": [0.6, 0.5, 0.5]}}, "backward": {"rev-vdW-DF2_zero_point_change_to_the_top_eV": 0.01, "rev-vdW-DF2_prefactor_over_the_top_at_300_°C_per_s": "4.1e+12", "log10_rate_constant_per_s": {"rev-vdW-DF2": [11.1, 11.4, 11.5], "r²SCAN+rVV10": [9.8, 10.3, 10.6], "optB88-vdW": [11.3, 11.6, 11.7], "RPBE": [11.7, 11.9, 12.0], "range": [1.9, 1.6, 1.4], "range_without_RPBE": [1.5, 1.3, 1.1]}}}, "in_rev-vdW-DF2": {"apart": {"CH2C(O)CHN(CH2)CH2O*": "C to 1 Cu (×3); O to 1 Cu; O to 2 Cu", "CH2N(CH2)CHC(CH2)O*": "C to 1 Cu (×4); O to 1 Cu", "O*": "O to 3 Cu"}, "along_the_path": {"before": {"eV_against_the_top_on_the_structures_mesh": -0.68, "parting_C12–O15_Å": 1.4, "bonded": "C to 1 Cu (×3); O to 1 Cu; O to 2 Cu"}, "top": {"eV_against_the_top_on_the_structures_mesh": 0.0, "parting_C12–O15_Å": 2.11, "bonded": "C to 1 Cu (×3); O to 1 Cu; O to 3 Cu"}, "after": {"eV_against_the_top_on_the_structures_mesh": -0.03, "parting_C12–O15_Å": 2.56, "bonded": "C to 1 Cu (×3); O to 1 Cu; O to 3 Cu"}}, "at_the_top": {"bonds_to_the_slab_Å": {"C1–Cu(s)": [2.08], "O5–Cu(s)": [2.02], "C6–Cu(s)": [2.12], "C9–Cu(s)": [2.05], "O15–Cu(s)": [1.93, 1.94, 1.95]}, "own_bonds_Å": {"C1–C4": 1.45, "C4–O5": 1.29, "C4–C6": 1.47, "C6–N8": 1.43, "N8–C9": 1.45, "N8–C12": 1.32}, "bader_charge_e": -1.43, "bader_charges_e": {"C1": -0.19, "C4": 0.74, "O5": -1.13, "C6": 0.18, "N8": -1.15, "C9": 0.12, "C12": 0.63, "O15": -0.95}, "work_function_eV": {"clean": 5.02, "with_it": 4.19}, "d_band_centre_of_the_bonded_atoms_when_clean_eV": -2.44, "largest_move_of_a_slab_atom_Å": 0.16, "wavenumbers_cm-1": "176i 75 98 126 238 250 269 302 315 324 336 371 381 411 506 575 576 645 655 697 747 789 841 854 899 937 980 1016 1067 1133 1174 1284 1341 1367 1394 1413 1440 1493 2990 3007 3047 3064 3088 3093 3208", "structure_Å": "C1 0.00 0.00 2.18; H2 0.88 -0.49 2.60; H3 -0.13 1.04 2.48; C4 -1.24 -0.75 2.17; O5 -2.37 -0.14 2.07; C6 -1.13 -2.21 2.14; H7 -0.17 -2.59 2.51; N8 -2.19 -3.08 2.55; C9 -3.56 -2.79 2.16; H10 -3.83 -1.78 2.49; H11 -4.22 -3.55 2.60; C12 -1.86 -4.29 2.97; H13 -2.65 -4.98 3.23; H14 -0.85 -4.46 3.33; O15 -1.31 -5.33 1.22; Cu(s) 0.10 -0.17 0.11; Cu(s) -2.63 -0.16 0.06; Cu(s) -1.17 -2.41 0.03; Cu(s) -3.84 -2.48 0.15; Cu(s) -1.28 -6.92 0.09; Cu(s) -2.61 -4.65 -0.04; Cu(s) 0.07 -4.60 0.08"}}, "run_times": ["a search for a fragment's poses with the learned potential PET-MAD (79 atoms): 589 s on 16 vCPUs (Intel Xeon).", "a search for a step's saddles with the learned potential PET-MAD (79 atoms): 1,008 s on 16 vCPUs (AMD EPYC).", "rev-vdW-DF2 search for a saddle and its ends in our DFT code, with the learned potential PET-MAD choosing the steps (79 atoms): 551 s on 16 vCPUs (AMD EPYC).", "rev-vdW-DF2 relaxation of a slab in our DFT code (64 atoms): 33 s on 16 vCPUs (AMD EPYC).", "rev-vdW-DF2 single point on a slab in our DFT code, with a search for lower electronic states, 3 runs (64 to 79 atoms): 61 to 777 s each on 16 vCPUs (AMD EPYC, Intel Xeon).", "r²SCAN+rVV10 single point on a slab in our DFT code, with a search for lower electronic states, 2 runs (64 to 79 atoms): 156 to 779 s each on 16 vCPUs (AMD EPYC, Intel Xeon).", "optB88-vdW single point on a slab in our DFT code, with a search for lower electronic states, 2 runs (64 to 79 atoms): 51 to 58 s each on 16 vCPUs (AMD EPYC).", "RPBE single point on a slab in our DFT code, with a search for lower electronic states, 2 runs (64 to 79 atoms): 42 to 109 s each on 16 vCPUs (AMD EPYC, Intel Xeon).", "searches for saddles and their ends with a learned potential, and not DFT (79 atoms): 21 s on one shared H100.", "rev-vdW-DF2 force constants of an adsorbate by finite differences in our DFT code, 3 runs (79 atoms): 440 to 1,648 s each on 16 vCPUs (AMD EPYC, Intel Xeon)."]}